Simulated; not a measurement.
{"material": "amorphous Ta₀.₉La₀.₁O₂.₄ on GaSb", "family": "amorphous insulators on silicon, germanium and other cubic channels", "design": {"channel": "GaSb", "host": "Ta", "guest": "La", "share": 0.1, "nitrogen": 0}, "what": "one cell of amorphous Ta₀.₉La₀.₁O₂.₄", "formula": "La3Ta27O72", "method": "Quenched from the melt with the learned potential PET-MAD, which also gave the vibrations, and relaxed with its cell in r²SCAN (our DFT code). The gap with vibrations is from one snapshot, so its difference from the gap at rest is noisy. A gap is at Γ. It passes over one filled level for every 20 anions, and up to as many empty ones that are spread over fewer than ten atoms. The optical permittivity is from r²SCAN in VASP.", "check_against_measurements": {"summary": "This method failed its check, against internal photoemission from one group on 12 channels and photoemission from seven groups on silicon. Between channels, a change in the insulator's conduction edge over the channel's valence edge was 0.68 eV off (root mean square), where 0.5 was allowed and predicting no change gives 0.70. A change of insulator was 0.69 eV off for electrons, against 0.64, and 0.87 for holes, against 0.92. Without silica, both were about twice as far off as predicting no change. Against internal photoemission, the conduction edges of insulators other than silica lay 0.5 eV too low on silicon, on average, and 0.5 eV too high on germanium. Barriers for holes were 0.7 eV too high on average, and Al₂O₃'s and HfO₂'s on silicon 0.9 to 2.3 eV too high. Nine of the alloy channels weren't compared, SiGe among them. The channel's gap, which the barrier for electrons subtracts, is unchecked, as are the density, the permittivity and the bonds.", "properties": {}}, "caveats": ["By our own rule, a cell is partly crystallised if its cations' strongest Bragg peak is over half a perfect crystal's. Glassy ones have 0.15 to 0.4 of it, and some lie between.", "The hybrid's gaps of these glasses can miss those of real films by about 2 eV either way. Silica's is 9.9 eV against a measured 8.9 (Afanas'ev and Stesmans, 2000)."], "quench_ps": 14.1, "partly_crystallised": false, "density_g_cm3": 6.761, "optical_permittivity_zz": 3.887, "gap_ev": {"r2scan": 4.005, "hse06": 5.079, "dielectric_dependent_pbe0": 5.917, "dielectric_dependent_pbe0_with_vibrations": 5.762}, "cations": {"La": {"anions_around": 8.0, "median_bond_angstrom": 2.567}, "Ta": {"anions_around": 5.481, "median_bond_angstrom": 1.956}}, "largest_force_left_ev_angstrom": 0.03, "structure_from_learned_potential": {"lattice_angstrom": [[11.617, 0.0, 0.0], [0.0, 11.617, 0.0], [0.0, 0.0, 11.617]], "sites_fractional": [["La", 0.9001, 0.819, 0.8388], ["O", 0.5321, 0.3118, 0.6498], ["Ta", 0.1177, 0.0751, 0.245], ["O", 0.6192, 0.989, 0.1107], ["Ta", 0.4054, 0.5891, 0.2702], ["O", 0.8449, 0.8501, 0.4785], ["O", 0.7154, 0.3645, 0.5127], ["Ta", 0.8589, 0.9889, 0.3957], ["O", 0.4585, 0.1963, 0.0131], ["O", 0.2339, 0.1462, 0.5758], ["O", 0.2297, 0.1425, 0.9138], ["Ta", 0.716, 0.8505, 0.1324], ["O", 0.2521, 0.6355, 0.2599], ["O", 0.1765, 0.4551, 0.6588], ["O", 0.6693, 0.5213, 0.986], ["Ta", 0.8507, 0.2014, 0.9049], ["Ta", 0.3087, 0.2744, 0.9676], ["Ta", 0.3896, 0.7689, 0.0357], ["La", 0.5314, 0.36, 0.4001], ["Ta", 0.0185, 0.4114, 0.646], ["O", 0.7274, 0.6867, 0.1797], ["O", 0.009, 0.7704, 0.6199], ["O", 0.1815, 0.4597, 0.3976], ["O", 0.8278, 0.2482, 0.7536], ["O", 0.062, 0.7301, 0.4005], ["O", 0.4581, 0.7442, 0.2849], ["O", 0.226, 0.8183, 0.6878], ["O", 0.0117, 0.2261, 0.9097], ["O", 0.0321, 0.6774, 0.1522], ["Ta", 0.2937, 0.5049, 0.5326], ["O", 0.3253, 0.2862, 0.7565], ["O", 0.6074, 0.2191, 0.266], ["Ta", 0.0842, 0.6188, 0.2841], ["Ta", 0.852, 0.4608, 0.4262], ["O", 0.9064, 0.0444, 0.9208], ["O", 0.392, 0.5092, 0.6643], ["O", 0.126, 0.2268, 0.3047], ["Ta", 0.6103, 0.6062, 0.1059], ["Ta", 0.3748, 0.2162, 0.6192], ["O", 0.8757, 0.6195, 0.9275], ["Ta", 0.0801, 0.0706, 0.9182], ["O", 0.1376, 0.9136, 0.9096], ["O", 0.2364, 0.7227, 0.0226], ["Ta", 0.8029, 0.4873, 0.8793], ["O", 0.483, 0.179, 0.4723], ["O", 0.7814, 0.3826, 0.2897], ["O", 0.9408, 0.351, 0.5077], ["O", 0.2654, 0.6085, 0.8409], ["O", 0.0709, 0.7071, 0.8471], ["Ta", 0.2077, 0.3674, 0.2607], ["O", 0.013, 0.9815, 0.3158], ["O", 0.7401, 0.1909, 0.0577], ["O", 0.1226, 0.4651, 0.1721], ["O", 0.7083, 0.0476, 0.4311], ["O", 0.2766, 0.8308, 0.4173], ["Ta", 0.3717, 0.8881, 0.3081], ["O", 0.4327, 0.6104, 0.0932], ["O", 0.3734, 0.8915, 0.1366], ["O", 0.9537, 0.5506, 0.5603], ["Ta", 0.7526, 0.2386, 0.2187], ["Ta", 0.1499, 0.7997, 0.5363], ["O", 0.0556, 0.0377, 0.7481], ["O", 0.4602, 0.0837, 0.6647], ["O", 0.7981, 0.7052, 0.6929], ["O", 0.1963, 0.3921, 0.9115], ["O", 0.8443, 0.3631, 0.9705], ["O", 0.0538, 0.2546, 0.6628], ["O", 0.9393, 0.0829, 0.5125], ["Ta", 0.3133, 0.4615, 0.8013], ["O", 0.8177, 0.8512, 0.0199], ["Ta", 0.5679, 0.0433, 0.5069], ["La", 0.0837, 0.5647, 0.9836], ["O", 0.9485, 0.4564, 0.7826], ["Ta", 0.586, 0.1017, 0.9992], ["O", 0.7083, 0.4421, 0.7521], ["Ta", 0.6883, 0.3038, 0.6594], ["O", 0.5657, 0.5197, 0.2388], ["O", 0.6715, 0.1317, 0.6361], ["O", 0.4218, 0.5495, 0.43], ["Ta", 0.2155, 0.7812, 0.8434], ["O", 0.1262, 0.9587, 0.5262], ["O", 0.7731, 0.6006, 0.4576], ["Ta", 0.6174, 0.0131, 0.7513], ["O", 0.7395, 0.9266, 0.7854], ["O", 0.5267, 0.9964, 0.8926], ["O", 0.2288, 0.6492, 0.5392], ["O", 0.5728, 0.7641, 0.0509], ["O", 0.3485, 0.3431, 0.5064], ["O", 0.0838, 0.0679, 0.0899], ["O", 0.2546, 0.2774, 0.1164], ["Ta", 0.8693, 0.7023, 0.5574], ["O", 0.364, 0.4153, 0.258], ["O", 0.4115, 0.4078, 0.9181], ["Ta", 0.0757, 0.0995, 0.6038], ["O", 0.6747, 0.1459, 0.8636], ["O", 0.5869, 0.9212, 0.6143], ["O", 0.8518, 0.1388, 0.285], ["O", 0.4878, 0.9625, 0.3851], ["O", 0.2606, 0.0161, 0.276], ["O", 0.9591, 0.5187, 0.3234], ["O", 0.7935, 0.9096, 0.2588], ["O", 0.3817, 0.8142, 0.8837]]}, "structure_after_r2scan": {"lattice_angstrom": [[11.622, 0.058, -0.187], [0.058, 11.773, -0.176], [-0.187, -0.176, 11.591]], "sites_fractional": [["La", 0.9015, 0.817, 0.8377], ["O", 0.5337, 0.3133, 0.6436], ["Ta", 0.1197, 0.0753, 0.2478], ["O", 0.6157, 0.9897, 0.1056], ["Ta", 0.4052, 0.5881, 0.2759], ["O", 0.8525, 0.8538, 0.4719], ["O", 0.715, 0.3696, 0.5133], ["Ta", 0.8619, 0.9904, 0.3917], ["O", 0.4579, 0.1916, 0.0027], ["O", 0.233, 0.1463, 0.5681], ["O", 0.2276, 0.1408, 0.9085], ["Ta", 0.7111, 0.851, 0.1276], ["O", 0.2502, 0.6318, 0.2613], ["O", 0.1772, 0.4573, 0.6568], ["O", 0.6683, 0.5232, 0.9894], ["Ta", 0.8486, 0.2038, 0.9105], ["Ta", 0.3079, 0.2727, 0.9606], ["Ta", 0.3821, 0.7647, 0.0454], ["La", 0.5292, 0.3577, 0.3984], ["Ta", 0.0189, 0.4124, 0.6519], ["O", 0.726, 0.6919, 0.1798], ["O", 0.0112, 0.7688, 0.6224], ["O", 0.1834, 0.463, 0.3927], ["O", 0.8261, 0.2527, 0.7605], ["O", 0.0601, 0.7226, 0.4049], ["O", 0.4538, 0.7416, 0.2924], ["O", 0.2267, 0.8126, 0.6947], ["O", 0.0106, 0.2261, 0.9271], ["O", 0.0277, 0.6656, 0.1557], ["Ta", 0.2932, 0.5046, 0.5342], ["O", 0.33, 0.2847, 0.7518], ["O", 0.6102, 0.2182, 0.2644], ["Ta", 0.0842, 0.6103, 0.288], ["Ta", 0.8534, 0.4621, 0.4282], ["O", 0.9066, 0.0473, 0.9206], ["O", 0.3933, 0.505, 0.6684], ["O", 0.1294, 0.2296, 0.2979], ["Ta", 0.6074, 0.6064, 0.1111], ["Ta", 0.3745, 0.2174, 0.611], ["O", 0.874, 0.6175, 0.9274], ["Ta", 0.0777, 0.0718, 0.9194], ["O", 0.124, 0.9087, 0.9058], ["O", 0.2278, 0.721, 0.0266], ["Ta", 0.8004, 0.485, 0.8856], ["O", 0.4802, 0.1793, 0.464], ["O", 0.7813, 0.3814, 0.2909], ["O", 0.9394, 0.3517, 0.513], ["O", 0.2694, 0.6062, 0.8461], ["O", 0.0697, 0.6984, 0.8435], ["Ta", 0.2102, 0.3658, 0.2555], ["O", 0.0153, 0.9851, 0.3158], ["O", 0.7408, 0.188, 0.0567], ["O", 0.1211, 0.4593, 0.1675], ["O", 0.7108, 0.0482, 0.4248], ["O", 0.2733, 0.8314, 0.4245], ["Ta", 0.3665, 0.8853, 0.3163], ["O", 0.4288, 0.6084, 0.0982], ["O", 0.3625, 0.8876, 0.1462], ["O", 0.9493, 0.5506, 0.5671], ["Ta", 0.7544, 0.2377, 0.2196], ["Ta", 0.1508, 0.7982, 0.5413], ["O", 0.0563, 0.0473, 0.7497], ["O", 0.4655, 0.0889, 0.6547], ["O", 0.7962, 0.718, 0.6818], ["O", 0.197, 0.3894, 0.9029], ["O", 0.8424, 0.3647, 0.9791], ["O", 0.0586, 0.2584, 0.6675], ["O", 0.9412, 0.0879, 0.512], ["Ta", 0.316, 0.4606, 0.8031], ["O", 0.8032, 0.8495, 0.0097], ["Ta", 0.5722, 0.049, 0.5011], ["La", 0.0828, 0.5612, 0.9817], ["O", 0.9489, 0.454, 0.79], ["Ta", 0.5872, 0.0998, 0.993], ["O", 0.7057, 0.4461, 0.7533], ["Ta", 0.6895, 0.3084, 0.6573], ["O", 0.5669, 0.5238, 0.2437], ["O", 0.676, 0.1376, 0.6308], ["O", 0.4219, 0.5466, 0.4347], ["Ta", 0.2096, 0.7784, 0.8489], ["O", 0.123, 0.9547, 0.5379], ["O", 0.7758, 0.6039, 0.4499], ["Ta", 0.627, 0.0179, 0.7432], ["O", 0.7552, 0.9393, 0.7724], ["O", 0.5376, 0.9926, 0.8796], ["O", 0.2337, 0.6491, 0.5404], ["O", 0.5638, 0.7621, 0.0578], ["O", 0.3451, 0.3423, 0.5015], ["O", 0.0946, 0.0622, 0.0904], ["O", 0.2592, 0.2792, 0.11], ["Ta", 0.8714, 0.7072, 0.551], ["O", 0.366, 0.4157, 0.2574], ["O", 0.4122, 0.4051, 0.9216], ["Ta", 0.0773, 0.103, 0.6052], ["O", 0.6748, 0.1487, 0.8613], ["O", 0.5935, 0.9277, 0.6039], ["O", 0.854, 0.1396, 0.2873], ["O", 0.4885, 0.9604, 0.3844], ["O", 0.2608, 0.0171, 0.289], ["O", 0.9623, 0.5103, 0.3276], ["O", 0.7971, 0.9135, 0.251], ["O", 0.3738, 0.8147, 0.8966]]}, "run_times": ["r²SCAN and HSE06 on the channel's crystal in our DFT code (8 atoms): 64 s on 16 vCPUs (AMD EPYC).", "melt, quench and vibrations of the glass with PET-MAD, 6 runs (102 atoms): 1,970 to 2,643 s each on 4 vCPUs (AMD EPYC).", "r²SCAN relaxation of the glass in our DFT code, 6 runs (102 atoms): 142 to 890 s each on 16 vCPUs (AMD EPYC, Intel Xeon).", "levels of the glass in our DFT code, once with HSE06 and twice with dielectric-dependent PBE0, 6 runs (102 atoms): 246 to 553 s each on 16 vCPUs (AMD EPYC).", "melt and quench of the insulator on the channel with PET-MAD, 10 runs (243 atoms): 782 to 2,846 s each on 16 vCPUs (AMD EPYC, Intel Xeon).", "r²SCAN relaxation of the stack in our DFT code, 10 runs (243 atoms): 350 to 1,229 s each on 16 vCPUs (AMD EPYC, Intel Xeon)."]}